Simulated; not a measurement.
{"formula": "Y2RuIr3Ga4", "space_group": "P-4m2", "property": "Mössbauer parameters", "of": {"nucleus": "193Ir"}, "method": {"name": "r²SCAN", "program": "dft", "known_error": "These runs use's own PAW data, which differ from the ground state's."}, "notes": ["Spin–orbit coupling is left out, which can move the gradients at and beside Ir. In our tests it moved some heavy elements' by next to nothing, and Bi's in Bi₂Se₃ by over half."], "structure": {"cell": {"a": 4.298, "c": 9.763}, "sites": [["Y", "2g", 0, 0.5, 0.2272], ["Ru", "1a", 0, 0, 0], ["Ir", "1b", 0.5, 0.5, 0], ["Ir", "2g", 0, 0.5, 0.628], ["Ga", "1c", 0.5, 0.5, 0.5], ["Ga", "1d", 0, 0, 0.5], ["Ga", "2g", 0, 0.5, 0.8766]], "relaxed_in": "r²SCAN", "starting_structure": "a calculated one from the Alexandria database"}, "values": {"sites": {"Ir1": {"isomer_shift_mm_per_s": 0.17, "quadrupole_splitting_mm_per_s": 5.9, "Vzz_1e21_V_per_m2": 38.3, "asymmetry": 0, "Vzz_axis": "along c"}, "Ir2": {"isomer_shift_mm_per_s": 1.07, "quadrupole_splitting_mm_per_s": -0.46, "Vzz_1e21_V_per_m2": -2.93, "asymmetry": 0.22, "Vzz_axis": "along c (towards a neighbouring Ga)"}}, "mean_isomer_shift_mm_per_s": 0.77}, "ground_state": {"method": "r²SCAN", "program": "dft", "energy_above_hull_meV_per_atom": 44, "magnetic_order": "none"}, "notes_on_the_results": {"notes": ["The parameters are for atoms at rest. Velocities are for the γ ray of 73 keV. The splitting has the sign of eQVzz, for the ground level's tabulated quadrupole moment Q of +751 mb (Stone, IAEA, INDC(NDS)-0833, 2021). A site's number counts its element's sites in the structure's order.", "By Löwdin's projections in the DFT code, Ir1's d orbitals hold 8.13 electrons, and dxy + dx²−y² − (dxz + dyz)/2 − dz² is −0.14, with z along the axis of Vzz; Ir2's d orbitals hold 8.23 electrons, and dxy + dx²−y² − (dxz + dyz)/2 − dz² is 0.00, with z along the axis of Vzz. These counts move charge from anions to cations, so they compare only between sites with like neighbours, and to about 0.03 electron. A positive imbalance makes Vzz more positive, but uneven p orbitals, which aren't counted, often outweigh it.", "The isomer shift is against Ir metal, from the density at the nucleus by a straight line that is fitted to the measured shifts of 7 sites. So few sites make the known error itself unsure, and five of them are complex ions, which we calculated in salts of our own choice."]}, "run_times": {"this_property": ["r²SCAN single point with electric field gradients (10 atoms, 2,250 k-points): 77 s on 4 vCPUs (Intel Xeon).", "r²SCAN single point with electric field gradients on a coarser k-mesh as a check (10 atoms, 1,024 k-points): 73 s on 4 vCPUs (Intel Xeon).", "r²SCAN single point (10 atoms, 486 k-points): 41 s on 4 vCPUs (AMD EPYC).", "Together these used 13 vCPU-minutes."]}}